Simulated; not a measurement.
{"formula": "AgZr2F11", "space_group": "Ibam", "property": "effective masses", "method": {"name": "r²SCAN without spin–orbit coupling or phonons, as the bare bands' conductivity masses, averaged over each edge's carriers at 300 K", "program": "The DFT code and BoltzTraP2 26.3.1"}, "notes": ["A carrier's mass is the harmonic mean over directions.", "The distance to the next band is the least at one k-point, among the states within 0.1 eV of the edge.", "A density-of-states mass gives the effective density of states at 300 K, and can lie under the conductivity mass where a band isn't parabolic.", "Values are capped at 50 mₑ. A heavier mass is only rough, and the interpolation's noise can make it far too light.", "Coordinates of k are in the reciprocal axes of the conventional cell.", "The remaining notes are on the crystal's structure and ground state.", "In our tests on oxides and fluorides of Cu or Ag that is beyond divalent, the gap in r²SCAN was typically 45 to 65% narrower than HSE06's, which may itself be too wide."], "caution": "Some of these results are doubtful; see the notes after them.", "structure": {"cell": {"a": 7.825, "b": 10.237, "c": 10.369}, "sites": [["Ag", "4a", 0, 0, 0.25], ["Zr", "8j", 0.0785, 0.3065, 0], ["F", "4d", 0.5, 0, 0], ["F", "8j", 0.1864, 0.7004, 0], ["F", "16k", 0.0142, 0.1331, 0.1204], ["F", "16k", 0.1748, 0.3681, 0.1593]], "relaxed_in": "r²SCAN", "starting_structure": "a calculated one from the Alexandria database"}, "values": {"electron_mass_mₑ": 4.3, "electron_masses_by_direction_mₑ": {"along c": 1.8, "along b": 9.5, "along a": "over 50"}, "electron_density_of_states_mass_mₑ": 8.9, "effective_density_of_conduction_states_at_300_K_per_cm3": 6.6e+20, "conduction_bottom_at": "near k = (0.11, 0.33, 0)", "distance_to_the_next_conduction_band_eV": 0.18, "hole_mass_mₑ": 31, "hole_masses_by_direction_mₑ": {"along c": 21, "along b": 32, "along a": "over 50"}, "hole_density_of_states_mass_mₑ": 16, "effective_density_of_valence_states_at_300_K_per_cm3": 1.6e+21, "valence_top_at": "Γ", "distance_to_the_next_valence_band_eV": 0.0}, "ground_state": {"method": "r²SCAN", "program": "dft", "energy_above_hull_meV_per_atom": 100, "magnetic_order": "none"}, "notes_on_the_results": {"notes": ["Electrons, whose edge lies at a point near k = (0.11, 0.33, 0): 1.76 mₑ along c, 9.46 along b and 54 along a, with a harmonic mean of 4.33. Their density-of-states mass, with all bands and valleys, is 8.87 mₑ. At the edge's own wavevector, the next band lies 0.37 eV higher. Among the states within 0.1 eV of the edge, that vertical distance falls to about 0.18 eV.", "Holes, whose edge lies at Γ: 21.3 mₑ along c, 31.8 along b and 58 along a, with a harmonic mean of 31.4. Their density-of-states mass, with all bands and valleys, is 15.7 mₑ. At the edge's own wavevector, the next band lies 0.05 eV lower. Among the states within 0.1 eV of the edge, that vertical distance falls to zero.", "The gap of these bands, 1.37 eV, is well under HSE06's with spin–orbit coupling, 2.81, so their edges may be other states than the real ones, or have other shapes."], "on_the_method": {"known_error": "We have no test on bands as narrow as its electrons' and holes', whose masses depend strongly on the functional, and whose real carriers often hop as small polarons."}}, "run_times": {"this_property": ["r²SCAN single point with band energies, 5 runs (28 atoms, 3×3×3 k-mesh): from 6 s (bands at 33 k-points) to 77 s (bands at 320 k-points) on 16 vCPUs, summing to 3.0 min.", "r²SCAN single point with band energies (28 atoms, 3×3×3 k-mesh, bands at 1 k-point): 8 s on 4 vCPUs (AMD EPYC).", "BoltzTraP2, band interpolation and Boltzmann transport (28 atoms, 14 bands, 333 irreducible k-points): 6 s on 4 vCPUs (AMD EPYC).", "Together these used 49 vCPU-minutes."]}}